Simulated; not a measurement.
{"formula": "BeZnGe2As4", "space_group": "I-4", "property": "core-level shift in X-ray photoemission", "of": {"line": "Ge 3d", "reference": "germanium, in space group 227"}, "method": {"name": "r²SCAN without spin–orbit coupling, with a core electron taken out of one atom in a supercell of 64 atoms, and the valence electrons relaxed (ΔSCF). Our own script subtracts the reference crystal's result", "program": "VASP 6.6.1, with our DFT code and pydefect 0.10.1 for a charged supercell's images", "known_error": "In our tests on 31 lines of mostly covalent crystals with a gap and no oxygen or halogen, it missed the measured shifts by 0.3 eV on average, usually too high, and by about 0.9 in diamond, AlN and ZnS, while in ionic oxides most shifts were about 1 eV too high."}, "notes": ["The hole leaves the supercell charged. The screening part includes a correction of +0.15 eV for its periodic images, with the electrons' permittivity of 12.1 to 12.3 that our DFT code gives in r²SCAN.", "Counted from the valence band's top, as the known error's measurements of such crystals are too, a shift tells as much of that top as of the atom's charge. Counted from the Fermi level, as most spectra are, the line would lie higher by up to that top's real distance from the conduction band. The top is r²SCAN's, whose error differs between kinds of state, so a small shift between two crystals with unlike tops may be the functional's.", "The reference is counted from its valence band's top, so the shift is higher than it would be from its Fermi level, by up to its gap. The reference's hole is corrected for its periodic images, and that is subtracted with it.", "The sites of Ge are numbered as the structure lists them, and a value without a site is the mean over its atoms.", "A positive shift is a higher binding energy than the reference's. The initial-state part is from the level's depth in the ground state, and the screening part is positive where the hole is screened less well than in the reference. Satellites, vibrations and surfaces are left out.", "The level's depth is from the crystal's own cell, and the screening part from two runs of the supercell with the same settings, with the hole and without. There the hole's atom is a species of its own, and the others may have softer PAW files.", "The reference was calculated at its measured structure."], "structure": {"cell": {"a": 5.53, "c": 11.049}, "sites": [["Be", "2a", 0, 0, 0], ["Zn", "2c", 0, 0.5, 0.25], ["Ge", "2b", 0, 0, 0.5], ["Ge", "2d", 0, 0.5, 0.75], ["As", "8g", 0.2363, 0.2369, 0.12]], "relaxed_in": "r²SCAN", "starting_structure": "a calculated one from the Open Quantum Materials Database"}, "values": {"binding_energy_from_the_valence_band_top_eV": 29.8, "binding_energy_shift_eV": 0.44, "initial_state_part_eV": 0.36, "screening_part_eV": 0.08, "binding_energy_from_the_valence_band_top_by_site_eV": {"Ge1": 29.86, "Ge2": 29.73}, "binding_energy_shift_by_site_eV": {"Ge1": 0.5, "Ge2": 0.37}, "initial_state_part_by_site_eV": {"Ge1": 0.43, "Ge2": 0.29}, "screening_part_by_site_eV": {"Ge1": 0.08, "Ge2": 0.08}, "counted_from": "the valence band's top", "reference_counted_from": "the valence band's top"}, "ground_state": {"method": "r²SCAN", "program": "our DFT code", "energy_above_hull_meV_per_atom": 9, "magnetic_order": "none"}, "notes_on_the_results": {"notes": ["The remaining notes are on the crystal's structure and ground state.", "At its size, the gap in r²SCAN is typically 20 to 40% too narrow, by our tests, and can be under half the real one."]}, "run_times": {"this_property": ["Our DFT code, r²SCAN DFPT permittivity and Born charges with their ground state (8 atoms, 200 k-points, 10×10×10 k-mesh for the density and further k-points of its own for the field's response): 89 s on 16 vCPUs (AMD EPYC).", "pydefect, image-charge correction, 2 runs: 1 to 3 s each on 4 vCPUs.", "Our DFT code, r²SCAN DFPT permittivity and Born charges with their ground state (2 atoms, 9×9×9 k-mesh, further k-points of its own for the field's response): 6 s on 4 vCPUs (AMD EPYC).", "Its runs, timed or not, include those on its reference."]}}